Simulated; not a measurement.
{"material": "amorphous Ge₄₈Se₅₂", "nominal_atomic_percent": {"Ge": 48.0, "Se": 52.0}, "how_its_cells_were_made": "A learned potential (a NEP) cooled 6 melts of about 100 atoms (starting temperature 1200 K) at 0.7 K/ps, under 0.3 GPa, and another, PET-MAD, annealed them. VASP, in r²SCAN+rVV10 without spin, then relaxed each glass's atoms and volume at 0 K. The melts were cooled under a load, which was chosen to bring six trial glasses near their measured densities. So fast a quench leaves more disorder than a real glass has, and the composition may really crystallise or unmix.", "cell": "Number 3 of 6. One cell's values scatter about the glass's.", "atoms_in_the_cell": {"Ge": 48, "Se": 52}, "structure": {"method": "A learned potential's quench, last relaxed in r²SCAN+rVV10 by our DFT code.", "cubic_cell_side_angstrom": 13.763, "positions_angstrom": {"Ge": [[3.78, 12.74, 5.87], [4.42, 6.79, 4.84], [7.05, 5.1, 1.64], [12.0, 12.65, 1.92], [1.61, 11.15, 9.54], [10.14, 11.93, 10.5], [10.59, 10.56, 2.36], [2.31, 5.93, 11.55], [2.66, 9.04, 13.28], [7.96, 10.78, 10.93], [7.78, 8.06, 4.73], [9.01, 3.54, 4.52], [7.11, 7.72, 13.0], [12.28, 4.97, 7.46], [11.74, 2.35, 10.13], [1.38, 3.52, 8.89], [5.72, 4.76, 10.19], [8.67, 12.08, 6.06], [5.63, 4.77, 6.69], [13.31, 4.16, 10.45], [8.1, 2.87, 8.45], [11.57, 8.49, 6.3], [13.59, 0.63, 7.77], [7.5, 1.57, 2.0], [1.33, 4.96, 3.57], [11.29, 1.03, 5.18], [2.2, 1.57, 3.35], [12.05, 9.21, 3.84], [4.53, 13.01, 13.46], [8.16, 9.95, 2.85], [5.47, 13.04, 9.07], [9.37, 7.35, 0.28], [11.73, 11.19, 7.53], [10.52, 4.37, 1.26], [10.28, 13.58, 12.3], [3.05, 13.31, 9.76], [8.42, 6.6, 8.69], [6.91, 11.89, 12.95], [12.88, 2.73, 1.44], [12.79, 8.18, 13.64], [1.47, 8.27, 2.61], [4.49, 9.2, 10.03], [3.04, 12.43, 1.87], [5.58, 2.15, 11.74], [4.2, 5.05, 1.3], [0.59, 12.34, 2.81], [5.07, 11.03, 4.51], [0.01, 11.74, 11.78]], "Se": [[11.09, 12.24, 5.17], [8.81, 1.25, 5.41], [0.68, 0.25, 4.59], [5.05, 7.13, 2.54], [11.93, 10.4, 10.67], [0.58, 4.01, 6.71], [5.5, 2.95, 8.47], [4.19, 0.19, 3.48], [10.18, 13.03, 8.4], [8.17, 4.75, 6.62], [0.38, 11.99, 7.49], [6.97, 0.32, 10.64], [6.86, 9.81, 0.65], [8.39, 3.28, 0.37], [1.57, 8.14, 11.2], [3.69, 10.91, 11.9], [1.78, 5.69, 1.39], [1.46, 1.66, 1.15], [0.64, 4.46, 12.48], [8.34, 4.68, 10.28], [12.8, 7.46, 2.32], [3.09, 3.52, 4.34], [10.95, 2.99, 7.94], [8.72, 13.1, 0.27], [10.86, 5.83, 13.01], [5.42, 1.54, 0.44], [8.52, 8.47, 11.04], [10.66, 9.52, 0.14], [11.31, 6.09, 5.65], [9.24, 6.28, 2.49], [13.24, 0.54, 10.26], [11.18, 1.06, 2.55], [2.32, 1.34, 8.13], [3.24, 10.11, 8.08], [3.36, 0.83, 11.82], [1.65, 6.99, 4.84], [12.41, 13.35, 13.39], [7.18, 11.98, 3.67], [3.87, 10.3, 2.55], [10.0, 2.11, 11.69], [5.61, 9.0, 5.69], [4.32, 6.16, 12.77], [6.43, 10.76, 9.08], [9.14, 9.35, 6.39], [12.64, 6.22, 9.44], [13.03, 3.84, 3.66], [5.93, 13.61, 6.82], [0.46, 10.35, 4.2], [0.5, 10.35, 0.12], [6.68, 3.57, 3.59], [2.92, 5.27, 9.31], [5.91, 6.73, 8.36]]}}, "density": {"method": "The volume that VASP's r²SCAN+rVV10 gave after the learned potential's quench.", "known_error": "It was about 4% under the measured density in 32 chalcogenide glasses and films.", "g_per_cm3": 4.84}, "thermal_conductivity": {"method": "Calculated by the harmonic theory of Allen and Feldman, in r²SCAN+rVV10 without spin, by our plane-wave PAW DFT code. That relaxed the cell's atoms again at its volume, to 0.003 eV/Å, and found its force constants by perturbation theory, at 300 eV and Γ. They were interpolated to 4×4×4 wavevectors. The long-ranged forces of the Born charges are left out in this cell, where the filled and empty levels at that k-point, which may be a defect's, lie within 0.5 eV, and the levels there are smeared by 0.05 eV. A mode's diffusivity sums its couplings to the others by the heat flux, and we gave that sum's delta function a Gaussian's standard deviation of 0.41 meV, which is four spacings of the lower half of the modes. The modes have Bose–Einstein statistics, and the structure is frozen at every temperature. Anharmonicity, the long free paths of sound waves, any electrons' heat and a film's interfaces are left out.", "known_error": "It usually reads low, and it failed its check on changes. For about 35 chalcogenide glasses and films at room temperature, it gave a median of about 0.75 of the measured value, and 0.6 to 1.15 for eight in ten. Most bulk selenides read about 0.7, as did Ge₂Sb₂Te₅, the best-measured film, while one laboratory's films and two Te-rich glasses mostly read high. It followed the changes among bulk Ge–Ga–Se glasses, but among like tellurides it did worse than assuming none. Other temperatures are unchecked, and many such glasses soften or crystallise below 600 K.", "at_300_k_w_per_m_k": 0.201, "along_x_y_and_z_at_300_k_w_per_m_k": [0.221, 0.199, 0.182], "by_temperature_w_per_m_k": {"100 K": 0.178, "150 K": 0.191, "200 K": 0.196, "250 K": 0.199, "300 K": 0.201, "400 K": 0.202, "500 K": 0.203, "600 K": 0.203}}, "run_times": ["r²SCAN+rVV10 relaxation, perturbation theory and Allen–Feldman sums in our DFT code (100 atoms): 921 s on 16 vCPUs (AMD EPYC)."]}